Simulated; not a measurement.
{"formula": "Ag2NiMn2S6", "space_group": "C2/m", "property": "refractive index and optical absorption", "method": {"name": "r²SCAN by independent particles, moved to HSE06's gap, without excitons, local fields, phonons or spin–orbit coupling", "program": "dft", "known_error": "We have no test on magnets, and in our tests on 54 other crystals with direct gaps over 1.2 eV, it missed the refractive index measured below the gap by 3% on average."}, "notes": ["In a magnet one shift for all transitions is crude, and those within an ion's own shell, which colour many such crystals, are missing.", "HSE06 can open a false gap in a magnetic chalcogenide, pnictide or intermetallic compound of V, Cr, Fe, Co or Ni that is really a metal, or make a real gap far too wide: in one of our tests three times the measured one.", "The onsets share the error of HSE06's gap. In our tests on 44 magnetic insulators of 3d metals, HSE06 missed the measured gap, mostly an edge of absorption, by 0.7 eV on average, and was usually too wide.", "The remaining notes are on the crystal's structure and ground state.", "r²SCAN's large moments can open a gap in a chalcogenide or pnictide of Fe, Co or Ni that is really a metal, as FeSe is, though a real gap may also be over twice as wide.", "r²SCAN can choose the wrong magnetic order, or give one to a crystal that really has none."], "caution": "Some of these results are doubtful; see the notes after them.", "values": {"refractive_index_at_long_wavelengths": 3.63, "electronic_permittivity": 13.2, "refractive_index_at_589_nm": 3.04, "refractive_index_at_589_nm_by_polarisation": {"along b": 2.27, "at 6° from a": 3.04, "nearly perpendicular to the ab plane": 3.82}, "birefringence_at_long_wavelengths": 0.837, "birefringence_at_589_nm": 1.545, "abbe_number": null, "onset_of_direct_absorption_at_1_per_μm_eV": 1.16, "onset_above_band_gap_eV": 0.09, "onset_of_direct_absorption_at_10_per_μm_eV": 1.24, "direct_absorption_at_589_nm_per_μm": 25, "efficiency_of_an_ideal_solar_cell_0.5_μm_thick_by_direct_absorption_percent": 29.9}, "structure": {"cell": {"a": 5.944, "b": 10.318, "c": 7.757, "beta": 113.48}, "sites": [["Ag", "4g", 0, 0.183, 0], ["Ni", "2c", 0, 0, 0.5], ["Mn", "4h", 0, 0.3411, 0.5], ["S", "4i", 0.4374, 0, 0.6836], ["S", "8j", 0.0755, 0.1695, 0.3232]], "relaxed_in": "r²SCAN", "starting_structure": "a calculated one from the Alexandria database"}, "ground_state": {"method": "r²SCAN", "program": "dft", "energy_above_hull_meV_per_atom": 39, "magnetic_order": "antiferromagnetic"}, "notes_on_the_results": {"notes": ["Every transition is moved up by 0.39 eV, which makes the least direct gap 1.16 eV, as in HSE06. The band gap in HSE06 is 1.06 eV, and without phonons nothing is absorbed between the two.", "The transition across r²SCAN's least direct gap is weak: its Kane energy 2|p|²/m is 0.03 eV, as a mean over polarisations. The first transition at that point whose mean Kane energy is 1 eV or more lies 2.50 eV higher. But absorption is strong just above that gap, so the transition across the least direct gap doesn't describe the edge.", "Some polarisation reaches 1 per μm at 1.16 eV, and at 1.26 eV all of them do, a spread of 0.11 eV. The first polarisation lies at 4° from a and the last perpendicular to the ab plane, 85° apart.", "Up to 8 eV, the mean ε₂, smoothed by 0.1 eV, has peaks of 18 at 1.6 eV and 9.7 at 3.4 eV.", "Light of 589 nm lies above the direct gap, so the index there is the real part of a complex one, which we haven't tested and which can change fast with the wavelength. The mean index rises by 0.2676 from 656 to 486 nm, for an Abbe number of 7.6, which doesn't count, since the crystal absorbs at or near those wavelengths.", "Sunlight (AM1.5G) offers 45.1 mA/cm² above the band gap of 1.06 eV, of which a film 500 nm thick on a mirror, with no reflection at its front, absorbs 42.1 by direct transitions. With only the radiative loss of a perfect absorber with that gap, a film's efficiency would be 29.9%."]}, "run_times": {"this_property": ["HSE06 single point with band energies, 2 runs (22 atoms, 16 k-points, bands at 7 k-points, spin-polarised): 97 s to 1.8 min each on 16 vCPUs (AMD EPYC).", "PBEsol+U single point, 6 runs (22 atoms, 9 k-points, spin-polarised): 11 to 28 s each on 4 vCPUs (AMD EPYC), summing to 1.9 min.", "PBEsol+U search for the lowest filling of the orbitals (22 atoms, 9 k-points, spin-polarised, light settings): 10 s on 4 vCPUs (AMD EPYC).", "r²SCAN single point with independent-particle optics (22 atoms, 96 k-points, 48-point k-mesh for the optics, 236 bands, k·p interpolation between the k-points, spin-polarised): 2.1 min on 16 vCPUs (AMD EPYC).", "r²SCAN single point with independent-particle optics (22 atoms, 96 k-points, 1 k-point for the optics, 61 empty bands, spin-polarised): 1.8 min on 16 vCPUs (AMD EPYC).", "Together these used 2.1 vCPU-hours."]}}